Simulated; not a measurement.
{"property": "formation energy and charge levels of a defect in a 2D semiconductor or insulator", "host": "monolayer InSe (GaSe type)", "formula": "InSe", "defect": "an adatom of Nb", "symbol": "Nb_ad", "series": ["Adatoms on monolayer InSe, with what is put in changing", "Monolayers with Nb as an adatom, with the host changing"], "method": "Plane-wave PAW DFT in our DFT code, on a free-standing monolayer that repeats only in its plane, with no symmetry and no vibrations. r²SCAN+rVV10 made 134 rough relaxations in a cell of 36 sites at one k-point, from different sites, remade bonds, random moves and net spins, and from the lowest neutral shapes among 120 relaxations in a learned potential. The search had no starts from the learned potential PET-MAD. In 3,051 other cases its starts gave a neutral form over 0.1 eV (4% of a typical gap) below the other first starts' in 1.0%, and such a form of another defect in 2.4%. That test covered only neutral states. r²SCAN+rVV10 relaxed the lowest few at each charge in the main cell of 144 sites at Γ, and HSE06, which has no dispersion here, relaxed the lowest few of those, and each charge's shape at the next. r²SCAN+rVV10 also tried HSE06's lowest. rev-vdW-DF2 relaxed only r²SCAN+rVV10's lowest, or failing that HSE06's. Each of these three functionals has its own lattice, which is held. Forces were brought under 0.025 eV/Å. The charges from −2 to +2 were tried. The screened hybrid is a single point on HSE06's structure. It is r²SCAN with a share of exact exchange that follows the sheet's calculated screening, from 14% at short range to 100% at long range. Spin–orbit coupling is only in the values that name it, which are single points with any moment along the normal. Each listed charge's lowest state in the main cell was tested by our DFT code's search for lower electronic states. A charged cell is corrected to a lone defect by our own form of the dielectric-slab correction (after Komsa and others, Phys. Rev. X 4, 031044), with r²SCAN+rVV10's static polarisabilities and the far atoms' potentials.", "lab_check_and_known_error": "This kind missed its lab check for levels, sites and ionisation energies, and passed it for the type of doping. The levels were measured by tunnelling in Mo and W dichalcogenides on substrates, while these sheets are free, and are themselves uncertain by 0.1 to 0.35 eV. With spin–orbit shifts added, HSE06's one-electron levels missed 21 measured depths by 0.30 eV on average (14% of the gap, against a mark of 10%), mostly by being shallower, and ordered 87% of clearly different pairs rightly. Its charge transition levels missed 12 by 0.29 eV (15%), the screened hybrid's by 0.27 (14%), and both ordered only 55% rightly. HSE06 had the measured type of doping in 24 of 26 cases, and the site, shape or spin in 10 of 14, some of them measured on thicker crystals, and two hosts' ionisation energies missed by 3% on average. Before doubtful measurements were set aside those were 25 of 29, 10 of 15 and, for three hosts, 6%. No formation energy was checked against a measurement. In r²SCAN+rVV10, and mostly in Mo and W dichalcogenides, a cell about twice as large moved formation energies and levels by 0.02 eV on average (under 1% of the mean energy or gap), though a shallow carrier's can move by 0.2. In that functional VASP repeated 49 formation energies to 0.02 eV on average (0.7% of their mean size), and 99 levels to under 0.01 eV (0.3% of the gap). In 59 cases from across this kind, a search with three times the starts found an HSE06 state that was over 0.1 eV lower (4% of a typical gap) at 10 of 195 charges, by up to 0.85 eV, though at none in a Mo or W dichalcogenide.", "definitions": "A defect counts as named while its guests stay near their sites and no other atom leaves its own by most of a bond. Other defects of the same atoms, such as swaps, weren't searched in full. Charge transition levels are thermodynamic, between the lowest shapes and spins found at each charge, and include the weakly screened energy of charging a sheet in vacuum. Of the band gaps, only the screened hybrid's and G₀W₀'s have that energy too, so a level just beyond another method's edge (a negative depth) can be inside a free sheet's gap. The screened hybrid's depths can be a few tenths of an eV too large, as its gap is mostly wider than G₀W₀'s and lacks spin–orbit coupling. A substrate or a dielectric would narrow the gap, and make donors and acceptors shallower. A carrier spreads over the cell if its mean weight on the outer half of the atoms is over 60% of that on all. A charge that is only such a carrier isn't counted, and a method that doesn't hold a charge has no value for its levels. A defect that is positive at mid-gap acts as a donor, and one that is negative as an acceptor, while a neutral one may still be a deep trap. There two charges are given where a level lies within 0.1 eV, and a neutral defect's spread carrier counts as given up. The screening length is 2π times the in-plane polarisability. One-electron levels are Kohn–Sham eigenvalues above that method's valence band, aligned by the far atoms with no charge correction. They're among the ten bands on either side of the last filled one, less those that spread over the cell. Without spin or spin–orbit coupling each holds two electrons. HSE06's solid reservoirs have r²SCAN+rVV10's cells, which are scaled to its own minimum unless they hold layers, chains or molecules. In a limit that is rich in one of the host's elements, the monolayer sets the other's, and no further compound is considered. A method in which the monolayer is unstable against its elements has no such limits. Heights count from the bent sheet, and nearest atoms are in Å from the defect's middle, with z along the normal. Moments are Hirshfeld's. A small v is a vacancy.", "notes": ["In HSE06 neutral Nb_ad is metastable, since a separate search found the same atom 0.19 eV lower inside the layer. No barrier between them was calculated.", "Nb_ad(+2) is counted, in r²SCAN+rVV10 and the runs that start from it, with a net spin of 1 μB and another shape. There: One Nb lies 0.56 Å beyond the sheet's outer plane of atoms, in a hollow, with 3 Se at 2.46 (×2) and 2.54 Å and 3 In at 2.76 and 3.27 (×2) Å. Of the host's atoms, these have drawn apart: In–Se from 2.64 to 3.28 Å (×2).", "At the charge +1 the atoms ended as another defect than HSE06's, or didn't settle, in rev-vdW-DF2, so those values are left out.", "At the charge -2, r²SCAN+rVV10 didn't hold a further electron at the defect, though a run held it with the same atoms as another defect.", "In HSE06 the charge +2 is stable over less than 0.15 eV, which is within the method's error."], "host_values": {"lattice_constants_Å": {"HSE06": [4.039], "r²SCAN+rVV10": [4.007], "rev-vdW-DF2": [4.049]}, "bonds_in_HSE06_Å": {"In–Se": [2.65], "In–In": [2.8]}, "band_gap_eV": {"HSE06": 2.27, "screened hybrid": 3.18, "r²SCAN+rVV10": 2.07, "rev-vdW-DF2": 1.46, "r²SCAN+rVV10 with spin–orbit coupling": 2.05, "G₀W₀ from r²SCAN, on HSE06's structure": 3.02}, "valence_band_from_the_vacuum_eV": {"HSE06": -6.43, "screened hybrid": -6.95, "r²SCAN+rVV10": -6.27, "rev-vdW-DF2": -6.16, "r²SCAN+rVV10 with spin–orbit coupling": -6.24}, "static_screening_length_in_r²SCAN+rVV10_Å": 40.1, "carriers_trapped_by_the_perfect_sheet": {"about": "In the same cells and methods, the sheet with no defect was searched for a pair of holes or of electrons that traps itself, from joined atoms and broken bonds, and in HSE06 for a single carrier, from a few distortions. A positive depth means that they are lower trapped than in the band, and a negative one that the state is metastable. No barrier to trapping was calculated, and none of this was checked against a measurement.", "states": [{"carriers": "a hole", "structure_in_HSE06": "No bond is made or broken. The largest moment is 0.09 μB, on Se.", "transition": "(+1/0)", "above_the_valence_band_eV": {"HSE06": -0.24, "screened hybrid": 0.2}}, {"carriers": "two holes", "structure_in_HSE06": "One In lies 1.09 Å outwards from a site of In, with 3 Se at 2.52 Å. One In lies 1.09 Å outwards from a site of In, with 3 Se at 2.52 Å. Those two sites are 2.80 Å apart, one above the other.", "transition": "(+2/0)", "above_the_valence_band_eV": {"HSE06": -0.41, "screened hybrid": -0.05, "r²SCAN+rVV10": -0.74}}]}, "formation_energy_eV_per_formula_unit": {"HSE06": -1.29, "r²SCAN+rVV10": -1.2, "rev-vdW-DF2": -0.89}}, "formation_energy_when_neutral_eV": {"from bcc Nb": {"HSE06": 3.17, "r²SCAN+rVV10": 3.3, "rev-vdW-DF2": 3.06}}, "energy_released_as_the_free_neutral_atom_joins_the_sheet_eV": {"HSE06": 2.98, "r²SCAN+rVV10": 3.46, "rev-vdW-DF2": 4.28}, "charge_with_the_Fermi_level_at_mid_gap": {"HSE06": "+1 or 0", "screened hybrid": "+1 or 0", "r²SCAN+rVV10": "+1 or 0"}, "charges_stable_within_the_gap": {"HSE06": [2, 1, 0, -1], "screened hybrid": [2, 1, 0, -1]}, "charge_transition_levels": [{"transition": "(+2/+1)", "caution": "Some of these results are doubtful; see the notes after them.", "from_the_vacuum_eV": {"HSE06": -6.35, "screened hybrid": -6.29, "r²SCAN+rVV10": -6.63, "r²SCAN+rVV10 with spin–orbit coupling": -6.63}, "above_the_valence_band_eV": {"HSE06": 0.08, "screened hybrid": 0.65, "r²SCAN+rVV10": -0.36, "r²SCAN+rVV10 with spin–orbit coupling": -0.39}, "below_the_conduction_band_eV": {"HSE06": 2.18, "screened hybrid": 2.53, "r²SCAN+rVV10": 2.43, "r²SCAN+rVV10 with spin–orbit coupling": 2.44}, "notes_on_the_results": {"caution": ["At the charge +2, r²SCAN+rVV10 has another shape or spin than HSE06, and rev-vdW-DF2 starts from that."]}}, {"transition": "(+1/0)", "from_the_vacuum_eV": {"HSE06": -5.34, "screened hybrid": -5.44, "r²SCAN+rVV10": -5.3, "r²SCAN+rVV10 with spin–orbit coupling": -5.29}, "above_the_valence_band_eV": {"HSE06": 1.09, "screened hybrid": 1.51, "r²SCAN+rVV10": 0.97, "r²SCAN+rVV10 with spin–orbit coupling": 0.95}, "below_the_conduction_band_eV": {"HSE06": 1.18, "screened hybrid": 1.67, "r²SCAN+rVV10": 1.1, "r²SCAN+rVV10 with spin–orbit coupling": 1.1}}, {"transition": "(0/-1)", "caution": "Some of these results are doubtful; see the notes after them.", "from_the_vacuum_eV": {"HSE06": -4.45, "screened hybrid": -4.45, "r²SCAN+rVV10": -4.54, "rev-vdW-DF2": -4.82, "r²SCAN+rVV10 with spin–orbit coupling": -4.54}, "above_the_valence_band_eV": {"HSE06": 1.99, "screened hybrid": 2.5, "r²SCAN+rVV10": 1.73, "rev-vdW-DF2": 1.34, "r²SCAN+rVV10 with spin–orbit coupling": 1.71}, "below_the_conduction_band_eV": {"HSE06": 0.28, "screened hybrid": 0.68, "r²SCAN+rVV10": 0.34, "rev-vdW-DF2": 0.13, "r²SCAN+rVV10 with spin–orbit coupling": 0.34}, "notes_on_the_results": {"caution": ["At the charge -1 the same atoms were 0.5 eV lower as another defect, in r²SCAN+rVV10's rough search, which isn't counted."]}}], "agreement_of_the_methods": "HSE06, r²SCAN+rVV10 and rev-vdW-DF2 agree on the sign of the formation energy from the elements, and span 0.24 eV, or 7% of the largest. HSE06, screened hybrid and r²SCAN+rVV10 agree on its charge at mid-gap, though a level lies close to there. From the vacuum, the 3 functionals' (+2/+1) levels span 0.34 eV, or 15% of HSE06's gap. From the vacuum, the 3 functionals' (+1/0) levels span 0.14 eV, or 6% of HSE06's gap. From the vacuum, the 4 functionals' (0/-1) levels span 0.37 eV, or 16% of HSE06's gap.", "states": [{"charge": 2, "method": "HSE06", "net_spin_μB": 3, "structure": "One Nb lies 1.37 Å beyond the sheet's outer plane of atoms, in line with a site of In along the normal, with 3 Se at 2.61 Å and 1 In at 3.01 Å. The sheet bends by 0.2 Å across the cell.", "largest_moments_μB": ["Nb 2.56", "Se 0.08", "Se 0.08", "Se 0.08", "In 0.06"], "Bader_charges_e": ["Nb +1.18"], "one_electron_levels_in_the_gap_eV": {"HSE06": ["2.09 (×3): up, empty, 41% on Nb, 32% on Se, 27% on In"], "r²SCAN+rVV10 with spin–orbit coupling": ["0.00: filled", "1.04: empty", "1.37: empty", "1.46: empty", "1.50: empty", "1.54: empty", "1.70 (×2): empty"]}, "charge_correction_eV": 2.91, "nearest_atoms": ["Nb 0.00 0.00 3.83", "Se 1.91 -1.11 2.43", "Se 0.00 2.21 2.44", "Se -1.92 -1.11 2.44", "In -0.01 0.00 0.82"], "next_states_found": [{"higher_by_eV": {"HSE06": 0.09}, "net_spin_μB": 1, "structure": "One Nb lies 0.56 Å beyond the sheet's outer plane of atoms, in a hollow, with 3 Se at 2.46 (×2) and 2.54 Å and 3 In at 2.77 and 3.29 (×2) Å. Of the host's atoms, these have drawn apart: In–Se from 2.65 to 3.16 Å and In–Se from 2.65 to 3.28 Å (×2)."}, {"higher_by_eV": {"HSE06": 0.21}, "net_spin_μB": 1, "structure": "One Nb lies 0.76 Å beyond the sheet's outer plane of atoms, in line with a site of In along the normal, with 3 Se at 2.45 and 2.50 (×2) Å and 1 In at 2.65 Å. Of the host's atoms, these have drawn apart: In–Se from 2.65 to 3.21 Å, In–Se from 2.65 to 3.35 Å and In–Se from 2.65 to 3.36 Å. The sheet bends by 0.2 Å across the cell."}]}, {"charge": 1, "method": "HSE06", "net_spin_μB": 0, "structure": "One Se lies 1.66 Å outwards and 0.33 Å sideways from a site of Se, with 1 Nb at 2.30 Å and 1 In at 3.02 Å. From it, that site's other neighbours are 2 In at 3.97 Å. One Nb lies 0.38 Å beyond the sheet's outer plane of atoms, with 3 Se at 2.30 and 2.62 (×2) Å and 3 In at 2.81 (×2) and 3.52 Å. Around a taken site of Se, In–In has closed from 4.04 to 3.53 Å (×2). The sheet bends by 0.2 Å across the cell.", "Bader_charges_e": ["Se -0.64", "Nb +1.19"], "one_electron_levels_in_the_gap_eV": {"HSE06": ["0.07: filled, 36% on Se, 33% on In, 32% on Nb", "0.14: filled, 47% on Se, 39% on In, 15% on Nb", "2.01: empty, 38% on Nb, 34% on Se, 29% on In", "2.20: empty, 51% on Nb, 31% on Se, 18% on In"], "r²SCAN+rVV10 with spin–orbit coupling": ["0.09 (×2): filled", "0.13 (×2): filled", "1.54 (×2): empty", "1.60 (×2): empty", "2.02 (×2): empty"]}, "charge_correction_eV": 0.68, "nearest_atoms": ["Se 0.64 0.37 4.21", "Nb -0.99 -0.57 2.89", "In 2.00 1.16 1.63", "Se -3.49 0.19 2.62", "Se -1.58 -3.12 2.62", "In -1.46 1.48 1.02", "In 0.55 -2.00 1.02", "In -3.70 -2.14 1.26", "Se 2.26 3.63 2.64", "Se 4.27 0.15 2.64", "Se -1.69 3.66 2.51", "Se 2.32 -3.29 2.51"], "next_states_found": [{"higher_by_eV": {"HSE06": 0.1}, "net_spin_μB": 2, "structure": "One Nb lies 0.45 Å beyond the sheet's outer plane of atoms, in a hollow, with 3 Se at 2.53 (×2) and 2.56 Å and 3 In at 2.75 and 3.11 (×2) Å. Of the host's atoms, these have drawn apart: In–Se from 2.65 to 3.37 Å and In–Se from 2.65 to 3.38 Å."}, {"higher_by_eV": {"HSE06": 0.76}, "net_spin_μB": 4, "structure": "One Nb lies 1.50 Å beyond the sheet's outer plane of atoms, with 3 Se at 2.64 (×2) and 3.04 Å and 1 In at 3.01 Å."}]}, {"charge": 0, "method": "HSE06", "net_spin_μB": 1, "structure": "One Se lies 1.08 Å outwards and 0.37 Å sideways from a site of Se, with 1 Nb at 2.44 Å and 1 In at 2.66 Å. From it, that site's other neighbours are 2 In at 3.49 Å. One Nb lies 0.41 Å beyond the sheet's outer plane of atoms, in a hollow, with 3 Se at 2.44 and 2.61 (×2) Å and 3 In at 2.75 (×2) and 3.21 Å. Of the host's atoms, these have drawn apart: In–Se from 2.65 to 3.10 Å.", "largest_moments_μB": ["Nb 0.78"], "Bader_charges_e": ["Se -0.79", "Nb +1.08"], "one_electron_levels_in_the_gap_eV": {"HSE06": ["0.03: up, filled, 66% on Se, 34% on In", "0.42: up, filled, 41% on In, 36% on Se, 23% on Nb", "0.48: up, filled, 36% on Nb, 36% on Se, 28% on In", "0.88: up, filled, 47% on Nb, 32% on Se, 20% on In", "0.03 (×2): down, filled, 66% on Se, 34% on In", "0.55: down, filled, 43% on In, 38% on Se, 19% on Nb", "0.69: down, filled, 35% on Se, 33% on Nb, 32% on In"], "r²SCAN+rVV10 with spin–orbit coupling": ["0.03 (×4): filled", "0.41: filled", "0.48: filled", "0.54: filled", "0.69: filled", "0.96: filled", "1.97 (×2): empty"]}, "nearest_atoms": ["Se 1.01 0.58 3.73", "Nb -1.01 -0.58 3.03", "In 2.59 1.50 1.78", "Se -1.50 -3.15 2.93", "Se -3.47 0.27 2.93", "In -1.20 1.43 1.17", "In 0.64 -1.76 1.17", "In -3.41 -1.97 1.40", "Se -1.32 3.76 2.54", "Se 2.60 -3.03 2.54", "Se 2.72 3.98 2.70", "Se 4.81 0.36 2.70"]}, {"charge": -1, "method": "HSE06", "net_spin_μB": 0, "structure": "One Nb lies 0.34 Å beyond the sheet's outer plane of atoms, in a hollow, with 3 Se at 2.54 (×2) and 2.55 Å and 3 In at 2.75 Å. Of the host's atoms, these have drawn apart: In–Se from 2.65 to 3.16 Å (×2), In–Se from 2.65 to 3.19 Å, In–Se from 2.65 to 3.20 Å (×2) and In–Se from 2.65 to 3.21 Å.", "Bader_charges_e": ["Nb +1.06"], "one_electron_levels_in_the_gap_eV": {"HSE06": ["0.06 (×2): filled, 66% on Se, 34% on In", "0.77: filled, 41% on In, 37% on Se, 22% on Nb", "0.94 (×2): filled, 39% on Se, 33% on In, 28% on Nb"], "r²SCAN+rVV10 with spin–orbit coupling": ["0.06 (×4): filled", "0.72 (×2): filled", "0.95 (×4): filled"]}, "charge_correction_eV": 0.68, "nearest_atoms": ["Nb 0.00 0.00 3.01", "Se 2.17 1.25 3.40", "Se -0.01 -2.51 3.39", "Se -2.19 1.26 3.34", "In 1.78 -1.04 1.20", "In -0.02 2.07 1.19", "In -1.80 -1.02 1.19"], "next_states_found": [{"higher_by_eV": {"HSE06": 0.24}, "net_spin_μB": 2, "structure": "One Se lies 1.92 Å outwards and 0.54 Å sideways from a site of Se, with 1 Nb at 2.38 Å and 1 In at 2.82 Å. From it, that site's other neighbours are 2 In at 4.20 Å. One Nb lies 0.42 Å outwards and 1.27 Å sideways from a site of Se, with 3 Se at 2.38 and 2.83 (×2) Å and 3 In at 2.77 (×2) and 3.04 Å. Around a taken site of Se, In–In has closed from 4.04 to 3.28 Å (×2)."}]}], "lowest_neutral_shapes_of_the_search": [{"method": "r²SCAN+rVV10, roughly, in the small cell", "above_the_lowest_eV": 0.0, "net_spin_μB": 1, "structure": "One Se lies 1.07 Å outwards and 0.43 Å sideways from a site of Se, with 1 Nb at 2.45 Å and 1 In at 2.66 Å. From it, that site's other neighbours are 2 In at 3.43 and 3.56 Å. One Nb lies 0.42 Å beyond the sheet's outer plane of atoms, in a hollow, with 3 Se at 2.45 and 2.59 (×2) Å and 3 In at 2.75 (×2) and 3.19 Å. Of the host's atoms, these have drawn apart: In–Se from 2.64 to 3.10 Å and In–Se from 2.64 to 3.13 Å."}, {"method": "r²SCAN+rVV10, roughly, in the small cell", "above_the_lowest_eV": 0.46, "net_spin_μB": 3, "structure": "One Se lies 1.21 Å outwards and 0.63 Å sideways from a site of Se, with 1 Nb at 2.42 Å and 1 In at 2.65 Å. From it, that site's other neighbours are 2 In at 3.67 Å. One Nb lies 0.67 Å beyond the sheet's outer plane of atoms, with 3 Se at 2.42 and 2.71 (×2) Å and 3 In at 2.82 (×2) and 3.57 Å."}, {"method": "r²SCAN+rVV10, roughly, in the small cell", "above_the_lowest_eV": 0.47, "net_spin_μB": 3, "structure": "One Se lies 0.76 Å outwards and 0.74 Å sideways from a site of Se, with 1 Nb at 2.50 Å and 2 In at 2.67 and 2.81 Å. From it, that site's other neighbours are 1 In at 3.70 Å. One Nb lies 0.56 Å beyond the sheet's outer plane of atoms, in a hollow, with 3 Se at 2.50, 2.63 and 2.72 Å and 3 In at 2.73, 2.93 and 3.34 Å. Of the host's atoms, these have drawn apart: In–Se from 2.64 to 3.29 Å."}, {"method": "r²SCAN+rVV10, roughly, in the small cell", "above_the_lowest_eV": 0.5, "net_spin_μB": 1, "structure": "One Nb lies 0.37 Å beyond the sheet's outer plane of atoms, in line with a site of In along the normal, with 3 Se at 2.53 and 2.55 (×2) Å and 1 In at 2.59 Å. Of the host's atoms, these have drawn apart: In–Se from 2.64 to 3.71 Å (×2) and In–Se from 2.64 to 4.01 Å. The sheet bends by 0.1 Å across the cell."}], "run_times": ["r²SCAN+rVV10 single point in our DFT code (36 atoms): 12 s on 4 vCPUs (AMD EPYC).", "r²SCAN+rVV10 rough relaxations of the search, up to eight in turn, in our DFT code, 28 runs (37 atoms): 75 to 7,662 s each on 4 vCPUs (AMD EPYC 9755).", "relaxations with a learned potential, and not DFT (37 atoms): 3 s on one shared H100.", "r²SCAN+rVV10 single point in our DFT code, 6 runs (144 to 145 atoms): 79 to 329 s each on 16 vCPUs (AMD EPYC, AMD EPYC 9755).", "r²SCAN+rVV10 relaxation in our DFT code, 13 runs (145 atoms): 389 to 1,230 s each on 16 vCPUs (AMD EPYC 9755).", "r²SCAN+rVV10 relaxation in our DFT code, in which at least one calculation stopped for want of memory, 2 runs (145 atoms): 474 to 2,795 s each on 16 vCPUs (AMD EPYC 9755).", "r²SCAN+rVV10 relaxation in our DFT code, 2 runs (145 atoms): 22 to 63 s each on one H100.", "HSE06 single point in our DFT code (144 atoms): 15 s on one H200.", "HSE06 relaxation in our DFT code, 16 runs (145 atoms): 19 to 68 s each on one H100.", "HSE06 search for a lower electronic state in our DFT code, 5 runs (145 atoms): 57 to 73 s each on one H100.", "r²SCAN+rVV10 search for a lower electronic state in our DFT code, 4 runs (145 atoms): 846 to 1,512 s each on 16 vCPUs (AMD EPYC 9755).", "screened hybrid single point in our DFT code (144 atoms): 53 s on one H200.", "screened hybrid single point with a search for a lower electronic state in our DFT code, 4 runs (145 atoms): 79 to 209 s each on one H100.", "rev-vdW-DF2 single point in our DFT code (144 atoms): 48 s on 16 vCPUs (AMD EPYC).", "rev-vdW-DF2 relaxation with a search for a lower electronic state in our DFT code, 4 runs (145 atoms): 274 to 830 s each on 16 vCPUs (AMD EPYC 9755).", "r²SCAN+rVV10 spin–orbit single point in our DFT code (144 atoms): 18 s on one H200.", "r²SCAN+rVV10 spin–orbit single point with a search for a lower electronic state in our DFT code, 4 runs (145 atoms): 27 to 61 s each on one H100.", "r²SCAN+rVV10 search for a lower electronic state in our DFT code, in which at least one calculation stopped for want of memory (145 atoms): 711 s on 16 vCPUs (AMD EPYC 9755).", "r²SCAN+rVV10 search for a lower electronic state in our DFT code (145 atoms): 25 s on one H100."]}